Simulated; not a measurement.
{"material": "amorphous SiO₂/largely crystalline HfO₂ with an oxide layer of 50% Gd and 50% Yb", "family": "dipole layers between amorphous silica and largely crystalline hafnia", "design": {"dopant": "Gd", "codopant": "Yb", "share": 50}, "added_cations_1e14_per_cm2": {"Gd": 3.63, "Yb": 3.63}, "method": "Learned potentials made this structure. NEP89 quenched the two films, and PET-MAD relaxed them, and then, with every mass set to 25 u, melted the middle of the stack at 5000 K, held it at 3200 K for 4.5 ps, cooled it to 1400 K in 9 ps and then to 100 K, and relaxed it. r²SCAN in VASP at 420 eV (PAW, Γ point, dipole correction) then relaxed it for up to 12 steps, towards 0.12 eV/Å. Atoms tagged 0 stayed where the potentials put them, and those tagged 2 moved as one body. A threshold shift is the vacuum step of a blank, which is the same stack with a layer of HfO₂, less this stack's. The learned potential is poor for open 4f shells, so it melted Y in place of Gd, and only the DFT relaxation tells the two apart. There Gd is trivalent, with its 4f electrons held in the core, so their levels are left out of the gap. The learned potential is poor for open 4f shells, so it melted Lu in place of Yb, and only the DFT relaxation tells the two apart. There Yb is trivalent, with its 4f electrons held in the core, so their levels are left out of the gap. Our DFT code has no PAW file of Eu, Gd or Yb with 4f in the core, so VASP calculated these cells. The undoped ones are our DFT code's.", "check_against_measurements": "This method missed its check: for six elements, differences between mean shifts were 0.32 V off, where 0.25 was allowed and predicting no change gives 0.44. That supports a large change's direction, and not its size. The other quantities are unchecked. Measured with Gd alone, in other stacks: about −0.35 V from a cap of unknown dose, though +0.11 V without the gate's silicon overlayer (Caraveo-Frescas et al., Applied Physics Letters, 2012). No measured shift was compared for Yb.", "limits": "There is no silicon channel, gate metal or fixed charge, and the layer was put at the interface by hand. The potentials have no explicit long-range electrostatics. PET-MAD's energies favour large dipoles more than r²SCAN's do, so it probably exaggerates differences between layers. The slab's free faces can set its gap. The melt's height is fixed by an assumed volume for each oxide, which the added thickness mostly repeats.", "note": "This is one small glass. Its step scatters from glass to glass by 0.6 to 1.2 V, depending on the layer, so only the mean of many is a prediction. A state's shares are of its weight inside VASP's PAW spheres, and another division would give other shares.", "zero_of_the_shifts": "The blank only adds HfO₂ to HfO₂, which should shift nothing, yet its vacuum step lies 0.26 ± 0.05 V from that of the stack with no layer, for an unknown cause. So the zero of these shifts is unsure by about that much, and those from the blank were mostly more negative than the measured ones.", "threshold_shift_of_all_cells_V": {"mean": -0.424, "standard_error": 0.083, "cells": 128, "mean_from_the_stack_with_no_layer": -0.159}, "r2SCAN": {"vacuum_step_hafnia_less_silica_eV": 0.157, "slab_gap_eV": 3.635, "highest_filled_state_shares": {"O": 0.94, "Si": 0.0, "Hf": 0.06, "Yb": 0.0, "Gd": 0.0}, "lowest_empty_state_shares": {"O": 0.33, "Si": 0.12, "Hf": 0.23, "Yb": 0.11, "Gd": 0.21}, "threshold_shift_V": -1.859, "largest_force_left_eV_per_angstrom": 0.074, "dopants": {"Gd": {"effective_coordination_number": 5.19, "oxygen_bond_angstrom": 2.29, "share_of_its_oxygens_on_Si": 0.55, "share_of_its_oxygens_on_Hf": 0.45}, "Yb": {"effective_coordination_number": 5.42, "oxygen_bond_angstrom": 2.197, "share_of_its_oxygens_on_Si": 0.22, "share_of_its_oxygens_on_Hf": 0.78}}, "Si_O_Si_bridges": 42, "oxygens_on_one_Si": 12, "O_O_bonds": 0}, "structure_from_the_learned_potentials": {"cell_angstrom": [10.5, 10.5, 29.0], "elements": "O O O O O Si Si Si Si O Si Si O O O O O O O O Si Si O O Si Si O O O O Si O O Si Si O O Si O O Si Si Si Si O Si O O O O O O Si Si O O O Si O O O O O Si O O O O O Si O O Hf O Hf Hf Hf Hf O O O O O O O O O O O Hf O O O O O O O O O O O O O O Hf Hf Hf O O O O O Hf Hf Hf O O O O O Hf Hf Hf Hf Hf Hf O Hf O Hf Hf O O O O O Hf Hf O O Hf O O O Yb Gd O Yb O Yb Gd O O O Gd O O Gd O O O O Yb O", "tags": "01101001111001001110010101100011110000111111101110000111000000000011100122111121112121122122212112121221121221212121121212212222112211112122211211111111111111111111", "positions_angstrom": [[1.5, 6.109, 8.529], [2.245, 1.567, 9.831], [0.657, 10.403, 11.374], [9.453, 1.032, 5.202], [6.8, 5.557, 12.449], [4.208, 8.184, 6.207], [9.647, 2.476, 5.997], [5.699, 6.024, 11.346], [1.544, 1.31, 11.227], [5.218, 7.572, 11.621], [7.797, 4.981, 9.407], [3.072, 6.487, 8.396], [7.533, 4.379, 7.898], [7.639, 3.05, 13.24], [8.498, 3.562, 5.584], [2.8, 2.696, 7.521], [2.434, 1.297, 12.576], [9.32, 4.864, 12.892], [2.457, 8.25, 11.845], [9.347, 2.106, 7.56], [7.524, 4.675, 6.312], [7.909, 4.358, 12.296], [7.769, 8.031, 7.641], [1.646, 5.836, 11.848], [6.704, 9.218, 7.671], [0.015, 6.655, 8.848], [4.333, 5.14, 11.571], [3.265, 4.152, 5.437], [8.193, 6.123, 5.927], [9.105, 8.671, 5.401], [1.021, 4.834, 16.436], [3.441, 6.413, 13.696], [9.159, 0.594, 9.733], [3.412, 2.421, 13.411], [9.963, 10.041, 5.713], [0.976, 9.902, 5.194], [5.645, 8.907, 6.486], [2.952, 1.328, 8.386], [6.172, 0.671, 10.811], [3.264, 1.987, 14.942], [1.077, 7.352, 11.564], [3.847, 8.142, 10.95], [9.712, 0.789, 11.226], [3.049, 5.312, 12.57], [6.472, 5.859, 9.892], [2.338, 2.895, 5.964], [8.802, 0.69, 12.509], [3.523, 6.993, 9.861], [2.641, 3.842, 13.13], [3.351, 7.867, 7.56], [0.69, 3.065, 5.832], [9.98, 10.101, 7.336], [4.397, 5.188, 6.075], [5.221, 10.42, 9.815], [5.93, 9.153, 9.079], [3.979, 9.698, 10.609], [5.934, 4.643, 5.872], [2.359, 10.478, 5.809], [3.961, 5.355, 7.643], [3.424, 9.337, 5.387], [2.252, 0.192, 7.441], [2.692, 1.472, 5.214], [4.458, 0.77, 8.649], [8.807, 7.499, 6.534], [10.143, 7.243, 7.397], [4.354, 6.725, 5.46], [0.356, 7.596, 10.139], [9.25, 5.74, 9.312], [7.961, 3.954, 10.685], [9.003, 0.622, 8.117], [7.481, 0.161, 7.687], [0.408, 6.049, 17.348], [3.874, 4.96, 23.377], [5.024, 3.209, 23.802], [5.868, 8.46, 19.224], [4.167, 0.646, 16.19], [3.081, 7.361, 15.373], [6.609, 6.851, 15.958], [10.274, 3.219, 23.806], [1.61, 10.225, 20.169], [5.289, 4.987, 18.948], [0.533, 0.517, 15.014], [2.582, 3.216, 23.753], [0.906, 8.583, 17.979], [5.344, 4.96, 21.988], [8.72, 6.745, 15.843], [0.085, 7.889, 12.707], [5.343, 8.462, 21.986], [10.27, 10.218, 23.801], [0.629, 10.37, 16.927], [7.828, 10.216, 23.751], [7.87, 8.466, 21.794], [5.345, 1.463, 21.983], [3.953, 8.154, 19.117], [2.579, 10.213, 23.748], [7.182, 7.967, 17.672], [1.116, 7.793, 15.09], [2.623, 1.468, 21.794], [5.008, 2.415, 17.138], [2.621, 8.467, 21.789], [9.314, 3.894, 19.593], [5.021, 10.212, 23.798], [5.018, 6.71, 23.801], [0.268, 4.563, 15.034], [2.121, 8.372, 19.614], [1.209, 10.218, 22.276], [2.001, 1.512, 19.399], [7.872, 4.964, 21.796], [10.27, 6.715, 23.802], [0.189, 1.148, 18.346], [7.827, 6.719, 23.752], [6.546, 6.805, 20.153], [6.462, 3.212, 22.276], [5.868, 1.537, 19.006], [1.212, 3.219, 22.278], [1.215, 6.698, 20.179], [5.992, 4.924, 15.525], [7.874, 1.468, 21.795], [6.198, 10.266, 20.053], [7.831, 3.216, 23.753], [3.837, 4.305, 20.08], [3.871, 8.461, 23.374], [9.122, 8.465, 23.379], [7.487, 4.972, 19.483], [6.458, 6.712, 22.277], [9.125, 4.965, 23.38], [2.577, 6.717, 23.744], [3.877, 1.462, 23.377], [9.279, 9.514, 16.874], [0.446, 5.001, 19.264], [6.46, 10.214, 22.276], [0.093, 8.467, 21.989], [1.393, 3.287, 20.171], [3.893, 2.351, 19.504], [9.108, 6.384, 19.112], [6.527, 3.118, 20.123], [9.125, 1.468, 23.38], [9.494, 7.545, 17.552], [0.095, 1.471, 21.99], [2.622, 4.962, 21.792], [1.207, 6.716, 22.273], [7.591, 4.219, 17.626], [2.494, 5.36, 16.014], [0.093, 4.966, 21.987], [10.034, 6.433, 14.213], [9.898, 2.727, 13.979], [2.687, 5.0, 18.733], [9.185, 2.632, 17.888], [8.861, 2.43, 15.722], [7.204, 10.008, 16.401], [1.414, 9.607, 13.688], [7.427, 1.387, 17.786], [3.257, 9.438, 15.147], [0.156, 2.205, 11.416], [4.326, 4.694, 17.024], [6.076, 0.9, 15.106], [2.583, 0.619, 17.557], [6.566, 1.12, 12.846], [5.367, 10.16, 17.578], [4.634, 6.957, 16.583], [0.734, 3.65, 17.504], [4.859, 2.377, 12.823], [6.814, 2.983, 15.91], [6.604, 8.472, 14.968]]}, "structure_after_r2SCAN": {"cell_angstrom": [10.5, 10.5, 29.0], "elements": "O O O O O Si Si Si Si O Si Si O O O O O O O O Si Si O O Si Si O O O O Si O O Si Si O O Si O O Si Si Si Si O Si O O O O O O Si Si O O O Si O O O O O Si O O O O O Si O O Hf O Hf Hf Hf Hf O O O O O O O O O O O Hf O O O O O O O O O O O O O O Hf Hf Hf O O O O O Hf Hf Hf O O O O O Hf Hf Hf Hf Hf Hf O Hf O Hf Hf O O O O O Hf Hf O O Hf O O O Yb Gd O Yb O Yb Gd O O O Gd O O Gd O O O O Yb O", "tags": "01101001111001001110010101100011110000111111101110000111000000000011100122111121112121122122212112121221121221212121121212212222112211112122211211111111111111111111", "positions_angstrom": [[1.5, 6.109, 8.529], [2.246, 1.553, 9.824], [0.706, 10.298, 11.289], [9.453, 1.032, 5.202], [6.777, 5.408, 12.441], [4.208, 8.184, 6.207], [9.647, 2.476, 5.997], [5.706, 5.94, 11.342], [1.566, 1.227, 11.219], [5.234, 7.491, 11.638], [7.812, 4.945, 9.41], [3.072, 6.487, 8.396], [7.533, 4.379, 7.898], [7.683, 2.898, 13.167], [8.498, 3.562, 5.584], [2.8, 2.696, 7.521], [2.456, 1.194, 12.56], [9.319, 4.783, 12.833], [2.464, 8.16, 11.812], [9.347, 2.106, 7.56], [7.524, 4.675, 6.312], [7.919, 4.238, 12.267], [7.769, 8.031, 7.641], [1.662, 5.73, 11.748], [6.704, 9.218, 7.671], [0.011, 6.634, 8.843], [4.332, 5.056, 11.488], [3.265, 4.152, 5.437], [8.193, 6.123, 5.927], [9.105, 8.671, 5.401], [0.999, 4.642, 16.375], [3.426, 6.288, 13.632], [9.171, 0.55, 9.719], [3.438, 2.314, 13.396], [9.963, 10.041, 5.713], [0.976, 9.902, 5.194], [5.645, 8.907, 6.486], [2.952, 1.328, 8.386], [6.208, 0.659, 10.748], [3.283, 1.881, 14.929], [1.088, 7.256, 11.533], [3.877, 8.088, 10.96], [9.747, 0.66, 11.21], [3.05, 5.197, 12.496], [6.505, 5.836, 9.898], [2.338, 2.895, 5.964], [8.855, 0.485, 12.495], [3.57, 6.971, 9.84], [2.667, 3.728, 13.068], [3.351, 7.867, 7.56], [0.69, 3.065, 5.832], [9.98, 10.101, 7.336], [4.397, 5.188, 6.075], [5.219, 10.399, 9.804], [5.916, 9.129, 9.064], [4.018, 9.654, 10.643], [5.934, 4.643, 5.872], [2.359, 10.478, 5.809], [3.961, 5.355, 7.643], [3.424, 9.337, 5.387], [2.252, 0.192, 7.441], [2.692, 1.472, 5.214], [4.458, 0.77, 8.649], [8.807, 7.499, 6.534], [10.143, 7.243, 7.397], [4.354, 6.725, 5.46], [0.346, 7.57, 10.129], [9.264, 5.699, 9.291], [7.97, 3.877, 10.642], [9.003, 0.622, 8.117], [7.481, 0.161, 7.687], [0.338, 5.817, 17.293], [3.815, 4.659, 23.259], [4.965, 2.908, 23.684], [5.817, 8.175, 19.134], [4.152, 0.456, 16.154], [3.093, 7.193, 15.333], [6.615, 6.635, 15.855], [10.215, 2.917, 23.688], [1.556, 9.927, 20.07], [5.22, 4.685, 18.891], [0.517, 0.361, 15.006], [2.523, 2.915, 23.634], [0.858, 8.321, 17.924], [5.286, 4.659, 21.87], [8.707, 6.53, 15.785], [0.099, 7.752, 12.689], [5.284, 8.161, 21.867], [10.212, 9.916, 23.682], [0.598, 10.102, 16.89], [7.77, 9.915, 23.633], [7.812, 8.164, 21.676], [5.286, 1.162, 21.865], [3.899, 7.89, 19.026], [2.52, 9.912, 23.63], [7.148, 7.74, 17.585], [1.133, 7.664, 15.077], [2.564, 1.167, 21.675], [5.004, 2.163, 17.085], [2.562, 8.166, 21.67], [9.275, 3.632, 19.488], [4.962, 9.911, 23.68], [4.96, 6.409, 23.682], [0.269, 4.396, 14.955], [2.074, 8.08, 19.544], [1.15, 9.917, 22.157], [1.972, 1.217, 19.336], [7.813, 4.663, 21.678], [10.211, 6.414, 23.684], [0.167, 0.895, 18.278], [7.768, 6.418, 23.633], [6.474, 6.518, 20.039], [6.404, 2.911, 22.158], [5.837, 1.248, 18.942], [1.154, 2.918, 22.159], [1.159, 6.41, 20.079], [6.0, 4.717, 15.419], [7.815, 1.167, 21.677], [6.14, 9.964, 19.964], [7.772, 2.915, 23.634], [3.756, 3.996, 19.984], [3.813, 8.16, 23.256], [9.063, 8.164, 23.261], [7.436, 4.689, 19.404], [6.4, 6.411, 22.158], [9.066, 4.664, 23.262], [2.519, 6.416, 23.626], [3.818, 1.161, 23.258], [9.252, 9.274, 16.806], [0.402, 4.731, 19.182], [6.401, 9.912, 22.158], [0.034, 8.166, 21.871], [1.366, 3.0, 20.059], [3.858, 2.047, 19.415], [9.031, 6.119, 19.038], [6.496, 2.822, 20.025], [9.067, 1.166, 23.262], [9.439, 7.306, 17.52], [0.036, 1.17, 21.871], [2.564, 4.661, 21.673], [1.149, 6.415, 22.154], [7.536, 3.94, 17.551], [2.454, 5.237, 15.961], [0.034, 4.665, 21.869], [10.056, 6.282, 14.186], [9.938, 2.52, 13.969], [2.629, 4.735, 18.645], [9.158, 2.353, 17.814], [8.806, 2.198, 15.662], [7.178, 9.783, 16.36], [1.447, 9.469, 13.673], [7.411, 1.105, 17.741], [3.293, 9.259, 15.062], [0.158, 2.09, 11.431], [4.293, 4.462, 16.938], [6.041, 0.672, 15.064], [2.55, 0.346, 17.487], [6.597, 0.947, 12.841], [5.319, 9.93, 17.499], [4.648, 6.743, 16.499], [0.696, 3.417, 17.393], [4.892, 2.266, 12.815], [6.776, 2.774, 15.854], [6.613, 8.257, 14.882]]}, "run_times": ["melt and quench of 2 cells with the learned potential PET-MAD, 64 runs (164 atoms): 2,868 to 4,470 s each on 4 vCPUs (AMD EPYC, Intel Xeon).", "r²SCAN relaxation in VASP, 128 runs (164 atoms): 917 to 5,126 s each on 16 vCPUs (AMD EPYC, Intel Xeon).", "HSE06 single point in VASP, 4 runs (164 atoms): 1,371 to 2,022 s each on 16 vCPUs (AMD EPYC, Intel Xeon)."]}